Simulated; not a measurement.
{"formula": "Ti10GaSb5", "space_group": "I422", "property": "electric field gradients and quadrupole couplings", "method": {"name": "r²SCAN", "program": "dft", "known_error": "In our tests on 74 crystals, none a known magnet or with a U, 83 quadrupole couplings lay typically 10% from the measured ones, but small ones can be far off, and in four salts with nearly degenerate d orbitals Fe's Mössbauer splittings were mostly 1.6 to 3 times too large."}, "notes": ["The gradients are for atoms at rest. Vzz is the tensor's principal value of largest size. A coupling is the size of eQVzz/h, for the isotope's tabulated quadrupole moment Q (Stone, IAEA, INDC(NDS)-0833, 2021). A site's number counts its element's sites in the structure's order.", "Spin–orbit coupling is left out, which can move the gradients at and beside Sb. In our tests it moved some heavy elements' by next to nothing, and Bi's in Bi₂Se₃ by over half.", "The gradients are those of the magnetic state, whose order, uneven filling of the orbitals or slight distortion can give a site a gradient or an asymmetry that the structure's symmetry forbids. Where it makes a site's atoms differ, the largest is given. An NQR line leaves out the hyperfine field of that order, which would split it."], "caution": "Some of these results are doubtful; see the notes after them.", "structure": {"cell": {"a": 10.468, "c": 5.283}, "sites": [["Ti", "4c", 0, 0.5, 0], ["Ti", "16k", 0.0756, 0.222, 0.2414], ["Ga", "2a", 0, 0, 0], ["Sb", "2b", 0, 0, 0.5], ["Sb", "8j", 0.1636, 0.6636, 0.25]], "relaxed_in": "r²SCAN", "starting_structure": "a guess, made by putting other elements into another crystal's structure, and relaxing or resizing it with learned potentials"}, "values": {"sites": {"Ti1": {"Vzz_1e21_V_per_m2": -3.06, "asymmetry": 0.19, "isotope": "49Ti", "quadrupole_coupling_size_MHz": 18.3, "highest_NQR_line_MHz": 3.91}, "Ti2": {"Vzz_1e21_V_per_m2": -1.42, "asymmetry": 0.08, "isotope": "49Ti", "quadrupole_coupling_size_MHz": 8.45, "highest_NQR_line_MHz": 1.81}, "Ga": {"Vzz_1e21_V_per_m2": 8.3, "asymmetry": 0.0, "isotope": "69Ga", "quadrupole_coupling_size_MHz": 34.3, "highest_NQR_line_MHz": 17.2}, "Sb1": {"Vzz_1e21_V_per_m2": 11.9, "asymmetry": 0.0, "Vzz_axis": "along c (towards a neighbouring Ga)", "isotope": "121Sb", "quadrupole_coupling_size_MHz": 156, "highest_NQR_line_MHz": 46.9}, "Sb2": {"Vzz_1e21_V_per_m2": 13.5, "asymmetry": 0.61, "Vzz_axis": "at 62° to its shortest bond (to Ti)", "isotope": "121Sb", "quadrupole_coupling_size_MHz": 177, "highest_NQR_line_MHz": 49.9}}}, "ground_state": {"method": "r²SCAN", "program": "dft", "energy_above_hull_meV_per_atom": 0, "magnetic_order": "ferromagnetic", "kind_of_order_is_decided_in_this_method": false}, "notes_on_the_results": {"notes": ["By Löwdin's projections, Sb1's p orbital along the axis of Vzz holds 1.08 electrons, and the two across it 1.33 each on average; Sb2's p orbital along the axis of Vzz holds 1.25 electrons, and the two across it 1.31 each on average. These counts move charge from anions to cations, so they compare only between sites with like neighbours, and to about 0.03 electron. In our tests such counts followed large changes of a gradient, but not always those of about 10%.", "At Ti1, Ti2 and Ga, a coarser mesh of k-points may change the gradient by up to a quarter, or by 0.04 × 10²¹ V/m² where it is small.", "The remaining notes are on the crystal's structure and ground state.", "The magnetic order is undecided, since the lowest states are too close to rank with confidence. DFT often gives a metal weak moments that the real one lacks, so this one's may not be real."]}, "run_times": {"this_property": ["r²SCAN single point with electric field gradients, 2 runs (16 atoms, spin-polarised): 55 s (320 k-points) and 89 s (648 k-points) on 16 vCPUs (AMD EPYC).", "r²SCAN single point (16 atoms, 320 k-points, spin-polarised): 3.1 min on 16 vCPUs (Intel Xeon).", "Together these used 88 vCPU-minutes."]}}